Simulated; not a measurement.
{"formula": "Ni6GeSb", "space_group": "P4/mmm", "property": "electric field gradients and quadrupole couplings", "method": {"name": "r²SCAN", "program": "our DFT code", "known_error": "In our tests on 74 crystals, 83 quadrupole couplings of various elements lay typically 10% from the measured ones, and within 25% four times in five, though small ones can be far off."}, "notes": ["The gradients are for atoms at rest. Vzz is the tensor's principal value of largest size. A coupling is the size of eQVzz/h, for the isotope's tabulated quadrupole moment Q (Stone, IAEA, INDC(NDS)-0833, 2021). A site's number counts its element's sites in the structure's order.", "Spin–orbit coupling is left out, which can move the gradients at and beside Sb. In our tests it moved some heavy elements' by next to nothing, and Bi's in Bi₂Se₃ by over half."], "caution": "Some of these results are doubtful; see the notes after them.", "values": {"sites": {"Ni1": {"Vzz_1e21_V_per_m2": -5.54, "asymmetry": 0.0, "isotope": "61Ni", "quadrupole_coupling_size_MHz": 21.7, "highest_NQR_line_MHz": 10.9}, "Ni2": {"Vzz_1e21_V_per_m2": -5.37, "asymmetry": 0.0, "isotope": "61Ni", "quadrupole_coupling_size_MHz": 21.0, "highest_NQR_line_MHz": 10.5}, "Ni3": {"Vzz_1e21_V_per_m2": -5.38, "asymmetry": 0.02, "isotope": "61Ni", "quadrupole_coupling_size_MHz": 21.1, "highest_NQR_line_MHz": 10.5}, "Ge": {"Vzz_1e21_V_per_m2": -1.26, "asymmetry": 0.0, "isotope": "73Ge", "quadrupole_coupling_size_MHz": 5.95, "highest_NQR_line_MHz": 0.992}, "Sb": {"Vzz_1e21_V_per_m2": 3.13, "asymmetry": 0.0, "Vzz_axis": "along c", "isotope": "121Sb", "quadrupole_coupling_size_MHz": 41.1, "highest_NQR_line_MHz": 12.3}}}, "structure": {"cell": {"a": 3.623, "c": 7.19}, "sites": [["Ni", "1a", 0, 0, 0], ["Ni", "1b", 0, 0, 0.5], ["Ni", "4i", 0, 0.5, 0.2382], ["Ge", "1c", 0.5, 0.5, 0], ["Sb", "1d", 0.5, 0.5, 0.5]], "relaxed_in": "r²SCAN", "starting_structure": "a calculated one from the Alexandria database"}, "ground_state": {"method": "r²SCAN", "program": "our DFT code", "energy_above_hull_meV_per_atom": 24, "magnetic_order": "none"}, "notes_on_the_results": {"notes": ["By Löwdin's projections, Sb's p orbital along the axis of Vzz holds 1.17 electrons, and the two across it 1.20 each on average. These counts move charge from anions to cations, so they compare only between sites with like neighbours, and to about 0.03 electron. In our tests an imbalance of under 0.2 electron followed the gradient poorly.", "The gradient at Ni1, Ni2 and Ni3 is less sure than the known error says. In our repeats of gradients over 0.3 × 10²¹ V/m² that passed our other checks, our DFT code's and VASP's sizes differed by over a quarter at 17 of 48 sites of Ni and 12 of 44 of Ir, against 4% of all others.", "At Ni1, Ni2, Ni3 and Ge, a coarser mesh of k-points may change the gradient by up to a quarter, or by 0.04 × 10²¹ V/m² where it is small."]}, "run_times": {"this_property": ["Our DFT code, r²SCAN single point with electric field gradients (8 atoms, 4,096 k-points): 20 s on 16 vCPUs (AMD EPYC).", "Our DFT code, r²SCAN single point with electric field gradients (8 atoms, 1,960 k-points): 42 s on 4 vCPUs (AMD EPYC).", "Our DFT code, r²SCAN single point (8 atoms, 968 k-points): 31 s on 4 vCPUs (AMD EPYC).", "Together these used 10 vCPU-minutes."]}}